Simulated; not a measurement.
{"formula": "FeBO3", "space_group": "P2_1/c", "property": "refractive index and optical absorption", "method": {"name": "r²SCAN+U by independent particles, moved to HSE06's gap, without excitons, local fields, phonons or spin–orbit coupling", "program": "dft", "known_error": "We have no test on magnets, and in our tests on 54 other crystals with direct gaps over 1.2 eV, it missed the refractive index measured below the gap by 3% on average."}, "notes": ["In a magnet one shift for all transitions is crude, and those within an ion's own shell, which colour many such crystals, are missing.", "The onsets share the error of HSE06's gap. In our tests on 44 magnetic insulators of 3d metals, HSE06 missed the measured gap, mostly an edge of absorption, by 0.7 eV on average, and was usually too wide.", "Coordinates of k are in the reciprocal axes of the conventional cell.", "The remaining notes are on the crystal's structure and ground state.", "In our tests on oxides, the gap in r²SCAN with a U missed measured ones by 0.5 eV on average, and was about as often too wide as too narrow.", "r²SCAN+U can choose the wrong magnetic order, or give one to a crystal that really has none."], "structure": {"cell": {"a": 4.668, "b": 5.019, "c": 10.22, "beta": 113.84}, "sites": [["Fe", "4e", 0.1977, 0.1414, 0.217], ["B", "4e", 0.1096, 0.5928, 0.096], ["O", "4e", 0.018, 0.207, 0.8415], ["O", "4e", 0.101, 0.656, 0.9538], ["O", "4e", 0.4023, 0.0197, 0.6964]], "relaxed_in": "r²SCAN+U (U = 2.5 eV on Fe)", "starting_structure": "a calculated one from the Alexandria database"}, "values": {"refractive_index_at_long_wavelengths": 1.88, "electronic_permittivity": 3.55, "refractive_index_at_589_nm": 1.95, "refractive_index_at_589_nm_by_polarisation": {"at 4° from c": 1.84, "nearly perpendicular to the bc plane": 1.99, "along b": 2.03}, "birefringence_at_long_wavelengths": 0.155, "birefringence_at_589_nm": 0.182, "abbe_number": 17, "onset_of_direct_absorption_at_1_per_μm_eV": 3.86, "onset_above_band_gap_eV": 0.05, "onset_of_direct_absorption_at_10_per_μm_eV": 3.96, "direct_absorption_at_589_nm_per_μm": 0, "efficiency_of_an_ideal_solar_cell_0.5_μm_thick_by_direct_absorption_percent": 0.2}, "measured": ["Measured on FeBO3 (calcite type, R-3c): refractive index 2.1 (single crystal, at 525 nm).", "Measured on FeBO3 (R-3c): refractive index 2.101 (single crystal, at 1150 nm, in the basal plane, spectroscopic ellipsometry)."], "ground_state": {"method": "r²SCAN+U", "program": "dft", "energy_above_hull_meV_per_atom": 132, "magnetic_order": "antiferromagnetic"}, "notes_on_the_results": {"notes": ["Every transition is moved up by 1.10 eV, which makes the least direct gap 3.83 eV, as in HSE06. The band gap in HSE06 is 3.81 eV, and without phonons nothing is absorbed between the two.", "The transition across r²SCAN+U's least direct gap, at the zone-boundary point k = (0.5, 0.5, 0), is weak: its Kane energy 2|p|²/m is 0.04 eV, as a mean over polarisations. The first transition at that point whose mean Kane energy is 1 eV or more lies 2.76 eV higher.", "The polarisations' onsets lie close together: their spread, from where one reaches 1 per μm to where all do, is 0.03 eV.", "Up to 11 eV, the mean ε₂, smoothed by 0.1 eV, has 5 peaks, of which the lowest in energy and the most prominent are 3.3 at 4.3 eV, 3.9 at 5.2 eV, 2.2 at 7.1 eV and 1.4 at 9.3 eV.", "The remaining notes are on the crystal's structure and ground state.", "The crystal lies 132 meV per atom above another structure of this formula, a measured one (COD 1511131) in space group R-3c."]}, "run_times": {"this_property": ["HSE06 single point with band energies (20 atoms, 36 k-points, bands at 9 k-points, spin-polarised): 62 s on 16 vCPUs (Intel Xeon).", "r²SCAN+U single point with independent-particle optics (20 atoms, 180 k-points, 90-point k-mesh for the optics, 146 bands, k·p interpolation between the k-points, spin-polarised): 35 s on 16 vCPUs (AMD EPYC).", "r²SCAN+U single point with independent-particle optics (20 atoms, 180 k-points, 1 k-point for the optics, 50 empty bands, spin-polarised): 1.8 min on 16 vCPUs (Intel Xeon).", "Together these used 55 vCPU-minutes."]}}